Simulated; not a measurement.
{"formula": "NaAlO2", "space_group": "R-3m", "property": "lattice thermal conductivity", "of": {"temperature_K": 600}, "method": {"name": "the phonons' Boltzmann equation with three-phonon, four-phonon and isotope scattering, and wave-like tunnelling between branches, on forces from r²SCAN", "program": "Our DFT code, phono3py 4.13 and FourPhonon 1.3, with our own scripts for the force constants", "known_error": "In our test of r²SCAN near 300 K on 44 crystals that are bonded in three dimensions, it lay typically 13% above single crystals' measured values and 50% above polycrystals', and one in ten was off by a factor of 2."}, "notes": ["The conductivity is a mean over directions, for the perfect lattice as it is at 0 K, whether or not that survives to this temperature.", "The force constants were fitted to the forces in 108 randomly displaced supercells, with Born charges found by perturbation theory in our DFT code with r²SCAN.", "The strongest bonds set the cubic forces' share, which says little of a loosely held atom.", "The carriers' medians are weighted by the heat that each mode carries, and that of the free path needn't be the product of the other two. These medians follow whichever modes still carry the heat, so more scattering can raise them.", "The carriers' speed along a direction is only its part that way, and the figures that name no direction are of the mean.", "Branches are counted from the lowest at each wavevector.", "The phonons' mesh has 3,969 wavevectors, and a listed mode's share of the heat is that of all its equivalent wavevectors together. The modes nearest Γ also stand for the longer waves that the mesh misses, so their shares, and those of the lowest frequencies, depend on the mesh.", "Tunnelling between branches is in the conductivity, and is left out of the shares of the heat and of the medians.", "The crystal is taken as perfectly ordered, and any mixing of its elements on one kind of site, as in a solid solution, would usually lower the conductivity, and greatly if their masses differ widely.", "Wavevectors q are in the reciprocal axes of the conventional cell.", "The remaining notes are on the crystal's structure and ground state.", "The measured crystal that matches it was made under high pressure, and may be only metastable at normal pressure.", "A real form can lie above another if it is made at high pressure or temperature. DFT can also misrank two forms, as r²SCAN puts rutile above anatase, and hcp Co above bcc.", "The gap in r²SCAN is typically 20 to 30% too narrow, by our tests."], "values": {"conductivity_W_per_m_K": 10, "conductivity_by_axis_W_per_m_K": {"a": 13, "b": 13, "c": 6.0}, "isotopically_pure_conductivity_W_per_m_K": 10, "conductivity_in_100_nm_grains_W_per_m_K": 8.9, "conductivity_by_axis_within_one_100_nm_grain_W_per_m_K": {"a": 11, "b": 11, "c": 4.5}, "frequency_below_which_heat_is_carried_in_100_nm_grains_cm-1": {"50%": 234, "90%": 486}, "percent_of_heat_by_the_lowest_three_branches_in_100_nm_grains": 55, "lattice_thermal_diffusivity_mm2_per_s": 2.6, "isochoric_heat_capacity_MJ_per_m3_K": 4.03, "heat_carriers": {"median_free_path_nm": 4.8, "median_speed_km_per_s": 4.7, "median_lifetime_ps": 1.1, "percent_of_heat_capacity_that_carries_half_the_heat": 5.3}, "heat_carriers_along_the_best_direction": {"median_speed_km_per_s": 3.4, "median_lifetime_ps": 0.98, "percent_of_heat_capacity_that_carries_half_the_heat": 4.3}, "heat_carriers_along_the_worst_direction": {"median_speed_km_per_s": 4.0, "median_lifetime_ps": 2.8, "percent_of_heat_capacity_that_carries_half_the_heat": 0.42}, "frequency_below_which_heat_is_carried_cm-1": {"50%": 208, "90%": 469}, "percent_of_heat_by_frequency_cm-1": {"0 to 100": 21, "100 to 200": 26, "200 to 300": 22, "300 to 400": 15, "400 to 500": 7, "500 to 600": 4, "over 600": 4}, "percent_of_heat_by_branch": {"1": 14, "2": 25, "3": 22, "4": 9, "5": 11, "6": 6, "7 to 12": 14}, "modes_that_carry_the_most_heat": [{"branch": 3, "at": "q = (1/21, 0, 0)", "equivalent_wavevectors": 6, "frequency_cm-1": 63, "speed_km_per_s": 9.6, "lifetime_ps": 13, "percent_of_heat": 3.4}, {"branch": 2, "at": "q = (1/21, 0, 0)", "equivalent_wavevectors": 6, "frequency_cm-1": 38, "speed_km_per_s": 5.8, "lifetime_ps": 22, "percent_of_heat": 2.2}, {"branch": 2, "at": "q = (0, 1/21, 1/3)", "equivalent_wavevectors": 6, "frequency_cm-1": 57, "speed_km_per_s": 6.0, "lifetime_ps": 21, "percent_of_heat": 2.1}, {"branch": 2, "at": "q = (1/21, 0, 1/3)", "equivalent_wavevectors": 6, "frequency_cm-1": 57, "speed_km_per_s": 5.9, "lifetime_ps": 21, "percent_of_heat": 2.0}, {"branch": 3, "at": "q = (0, 0, 1/3)", "equivalent_wavevectors": 2, "frequency_cm-1": 62, "speed_km_per_s": 8.7, "lifetime_ps": 21, "percent_of_heat": 2.0}, {"branch": 3, "at": "q = (0, 1/21, 1/3)", "equivalent_wavevectors": 6, "frequency_cm-1": 79, "speed_km_per_s": 8.3, "lifetime_ps": 5.2, "percent_of_heat": 1.0}, {"branch": 1, "at": "q = (1/21, 0, 1/3)", "equivalent_wavevectors": 6, "frequency_cm-1": 50, "speed_km_per_s": 5.3, "lifetime_ps": 11, "percent_of_heat": 0.8}, {"branch": 3, "at": "q = (1/21, 1/21, 1/3)", "equivalent_wavevectors": 12, "frequency_cm-1": 115, "speed_km_per_s": 8.7, "lifetime_ps": 2.4, "percent_of_heat": 0.8}], "heat_capacity_weighted_anharmonic_linewidth_percent_of_frequency": 2.6, "cubic_forces_at_classical_thermal_displacements_percent_of_harmonic": 19, "four_phonon_percent_of_heat_carrying_phonons_scattering": 13, "tunnelling_percent_of_conductivity": 5}, "structure": {"cell": {"a": 2.865, "c": 15.842}, "sites": [["Na", "3a", 0, 0, 0], ["Al", "3b", 0, 0, 0.5], ["O", "6c", 0, 0, 0.2298]], "relaxed_in": "r²SCAN", "starting_structure": "a measured one from the Crystallography Open Database"}, "ground_state": {"method": "r²SCAN", "program": "our DFT code", "energy_above_hull_meV_per_atom": 29, "magnetic_order": "none"}, "repeats": [{"of": "the phonons' Boltzmann equation", "report": ["Lattice thermal conductivity at 600 K: 10.2 W/(m K), as a mean over directions. phono3py solved the phonons' Boltzmann equation with three-phonon and isotope scattering, and FourPhonon's rates of four-phonon scattering. The force constants were fitted to the forces of VASP's r²SCAN in 108 randomly displaced supercells, with Born charges found by perturbation theory in our DFT code with r²SCAN. VASP repeated the displaced supercells, on our DFT code's structure, and its restoring forces differ by 0.8%. The whole fit was made again, to its forces alone.", "It is 12.5 in the plane of a and b, and 5.82 along c.", "The heat capacity is 4.03 MJ/(m³ K). In displacements as large as classical thermal motion's, the cubic forces are 19% of the harmonic ones. The strongest bonds set that figure, which says little of a loosely held atom. Over all the modes, most of which carry little heat, the phonons' widths are on average 2.6% of their frequencies. Four-phonon collisions make 13% of the scattering of those that carry the heat.", "Half of the heat is carried by phonons below 209 cm⁻¹, and nine tenths below 470, in a spectrum that reaches 824. Half is carried by free paths of over 4.8 nm, in modes that hold 5.3% of the heat capacity. Half is carried by phonons that are faster than 4.8 km/s, and half by those that live longer than 1.1 ps. These medians follow whichever modes still carry the heat, so more scattering can raise them. Those figures are of the mean over directions. In the worst one, half of the heat is carried by modes that hold 0.42% of the heat capacity, and the carriers' velocities have a median component that way of 4.0 km/s, and their lifetimes a median of 2.8 ps. In the best, those are 4.2%, 3.5 km/s and 0.96 ps.", "It would be 17% higher without four-phonon scattering, the same with one isotope of each element, and 3% lower by relaxation times, which treat every collision as resisting the flow. Tunnelling between modes gives 5% of it, or 0.47 W/(m K), which is left out of the shares of the heat above. Our own correction for the longest sound waves, which phono3py's mesh samples poorly, gives 6% of it. In grains of 100 nm, whose walls scatter every phonon, it is 8.84 W/(m K), or 86% as much. That includes 0.47 W/(m K) of tunnelling, which was calculated again with the walls' scattering added to the modes' widths. Tunnelling isn't calculated again for the mean values without four-phonon scattering and with one isotope of each element, but is held at 0.47 W/(m K).", "Any Born charges are our DFT code's, and the same programs solved the Boltzmann equation for both."], "run_times": {"this_calculation": ["phono3py and FourPhonon, phonon Boltzmann transport with three-phonon scattering and randomly sampled four-phonon processes, after a fit of force constants to given forces (4 atoms, 3,969 three-phonon q-points): 3.9 min on 16 vCPUs (Intel Xeon)."]}}], "notes_on_the_results": {"notes": ["The conductivity would be 17% higher without four-phonon scattering, and 3% lower in the relaxation-time approximation.", "Our own correction for the longest sound waves, which phono3py's mesh samples poorly, gives 6% of the conductivity.", "The grains' walls are taken to scatter every phonon. The conductivity in grains includes 0.48 W/(m K) of tunnelling, which was calculated again with the walls' scattering added to the modes' widths. The values by axis within one grain include tunnelling.", "Tunnelling isn't calculated again for the mean values without four-phonon scattering and with one isotope of each element, but is held at 0.47 W/(m K).", "By the fitted force constants, the lowest optical mode at Γ is 209 cm⁻¹, moving the atoms mostly perpendicular to c, with 71% of its kinetic energy on Na and 20% on Al; and the lowest mode of the waves that double the cell, at q = (0, 0, 3/2), is 115 cm⁻¹, moving the atoms mostly perpendicular to c, with 52% of its kinetic energy on Al and 48% on O. A mode can be low because its atoms are heavy, so these shares needn't show which atom is held most loosely.", "A separate calculation of its harmonic spectrum, by frozen waves, found no imaginary mode at its own wavevectors.", "The remaining notes are on the crystal's structure and ground state.", "The crystal lies 29 meV per atom above another structure of this formula, one from the Materials Project in space group Pna2_1."]}, "run_times": {"this_property": ["Our DFT code, r²SCAN single point, 112 runs: from 4 s (16 atoms, 18 k-points) to 12 s (32 atoms, 24 k-points) on 4 vCPUs (AMD EPYC), summing to 12 min.", "Our DFT code, r²SCAN DFPT permittivity and Born charges with their ground state (4 atoms, 256 k-points, further k-points of its own for the field's response): 7 s on 4 vCPUs (AMD EPYC).", "phono3py and FourPhonon, phonon Boltzmann transport with three-phonon scattering and randomly sampled four-phonon processes, after a fit of force constants to given forces (4 atoms, 3,969 three-phonon q-points): 3.3 min on 16 vCPUs (AMD EPYC)."]}}